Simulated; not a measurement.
{"formula": "Ba3PdSb2", "space_group": "Pnma", "property": "orbital make-up of the electronic states", "method": {"name": "r²SCAN+rVV10, with Löwdin's projections of the states", "program": "our DFT code", "known_error": "In our tests on 61 crystals, our DFT code and VASP agreed within 0.05 eV on a centre and 1 point on a share nine times in ten, but another choice of orbitals often changes a share by 10 to 60% of itself, and typically moves a centre by 0.1 eV, or by 0.3 for an early metal's d and 0.7 for a metal's p."}, "notes": ["Our DFT code projects the states on free atoms' orbitals, made orthogonal by Löwdin's method, and our own script averages over energy, so counts and shares are approximate.", "A shell's centre is the mean energy of the middle 80% of its filled states, over all its element's atoms, and its marks are the means around their 10% and 90% points. Its count includes its share of the bonds, so a formally empty shell has one too.", "Energies are from the valence-band top, and states are counted down to −12 eV, or −17 for Ba 5p, Sb 5s and Sb 5p. A shell may have gaps between its marks, so its centre is a mean and needn't be a level. Weight in a distant band can pull a mark far out, and the centre too.", "The shares of the highest filled and the lowest empty state are means over any states that are degenerate with them. Those within 0.3 eV can differ, since a flatter band nearby can outweigh that state.", "The rest of the states lies in shells that aren't named, such as most elements' outer s, or in no orbital, as between the atoms. Most metals' empty p shells aren't projected on, so their neighbours' counts and shares take in part of that weight.", "The empty d shell of Ba is projected on for the shares, and not for the counts.", "The d shell of Ba is wide enough to take in part of the neighbours' states, so its weight in the filled states can be too high.", "These states are calculated without spin–orbit coupling, which would split Ba 5p and Sb 5p.", "The remaining notes are on the crystal's structure and ground state.", "Without spin–orbit coupling, a narrow gap in r²SCAN+rVV10 of a compound of Sb, Te, Hg or Tl can be too wide as well as too narrow."], "values": {"filled_shells": {"Ba 5p": {"electrons_per_atom": 6.0, "centre_eV": -13.78, "lower_mark_eV": -14.1, "upper_mark_eV": -13.4}, "Pd 4d": {"electrons_per_atom": 9.6, "centre_eV": -2.39, "lower_mark_eV": -3.1, "upper_mark_eV": -1.1}, "Sb 5s": {"electrons_per_atom": 1.8, "centre_eV": -8.51, "lower_mark_eV": -9.0, "upper_mark_eV": -7.4}, "Sb 5p": {"electrons_per_atom": 4.7, "centre_eV": -1.67, "lower_mark_eV": -3.2, "upper_mark_eV": -0.6}}, "shares_within_0.3_eV_of_the_valence_band_top_percent": {"Sb 5p": 47, "Ba 5d": 26, "Pd 4d": 23, "the rest": 4}, "shares_within_0.3_eV_of_the_conduction_band_bottom_percent": {"Ba 5d": 67, "Sb 5p": 9, "Pd 4d": 3, "Sb 5s": 1, "the rest": 18}, "shares_of_the_highest_filled_state_percent": {"Sb 5p": 49, "Ba 5d": 24, "Pd 4d": 23, "the rest": 4}, "shares_of_the_lowest_empty_state_percent": {"Ba 5d": 71, "Sb 5p": 5, "Pd 4d": 4, "Sb 5s": 1, "the rest": 19}}, "structure": {"cell": {"a": 13.512, "b": 4.901, "c": 12.976}, "sites": [["Ba", "4c", 0.0544, 0.25, 0.1214], ["Ba", "4c", 0.2236, 0.25, 0.7971], ["Ba", "4c", 0.3844, 0.25, 0.0514], ["Pd", "4c", 0.1215, 0.25, 0.3635], ["Sb", "4c", 0.2973, 0.25, 0.4876], ["Sb", "4c", 0.4782, 0.25, 0.8086]], "relaxed_in": "r²SCAN+rVV10", "starting_structure": "a calculated one from the Alexandria database"}, "ground_state": {"method": "r²SCAN+rVV10", "program": "our DFT code", "energy_above_hull_meV_per_atom": 0, "magnetic_order": "none"}, "notes_on_the_results": {"notes": ["The highest energy at which Ba 5p holds most of the states is −13.42 eV, and the next band begins 4.30 eV above that."]}, "run_times": {"this_property": ["Our DFT code, r²SCAN+rVV10 single point with density of states, 2 runs (24 atoms, 54 k-points, 240-point k-mesh for the density of states): 73 s to 3.6 min each on 16 vCPUs.", "Of these, the runs added for the analysis of the shells (methods run: r²SCAN+rVV10) used 19 vCPU-minutes.", "Of these, the runs added for the analysis of the band edges (methods run: r²SCAN+rVV10) used 57 vCPU-minutes.", "A calculation may also rest on runs that weren't added for it."]}}